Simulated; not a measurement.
{"formula": "SrLaFe2O6", "space_group": "P2_1/m", "property": "electric field gradients and quadrupole couplings", "method": {"name": "r²SCAN+U (U = 2.5 eV on Fe)", "program": "dft", "known_error": "In our tests on 74 crystals, none a known magnet or with a U, 83 quadrupole couplings lay typically 10% from the measured ones, but small ones can be far off, and in four salts with nearly degenerate d orbitals Fe's Mössbauer splittings were mostly 1.6 to 3 times too large."}, "notes": ["The gradients are for atoms at rest. Vzz is the tensor's principal value of largest size. A coupling is the size of eQVzz/h, for the isotope's tabulated quadrupole moment Q (Stone, IAEA, INDC(NDS)-0833, 2021). A site's number counts its element's sites in the structure's order.", "The remaining notes are on the crystal's structure and ground state.", "r²SCAN+U can choose the wrong magnetic order, or give one to a crystal that really has none."], "caution": "Some of these results are doubtful; see the notes after them.", "structure": {"cell": {"a": 5.499, "b": 7.753, "c": 5.534, "beta": 89.66}, "sites": [["Sr", "2e", 0.0048, 0.25, 0.5052], ["La", "2e", 0.507, 0.25, 0.0023], ["Fe", "2a", 0, 0, 0], ["Fe", "2d", 0.5, 0, 0.5], ["O", "2e", 0.5142, 0.25, 0.4484], ["O", "2e", 0.9798, 0.25, 0.0447], ["O", "4f", 0.2496, 0.517, 0.2502], ["O", "4f", 0.2636, 0.0324, 0.7636]], "relaxed_in": "r²SCAN+U (U = 2.5 eV on Fe)", "starting_structure": "a guess, made by putting other elements into another crystal's structure, and relaxing or resizing it with learned potentials"}, "values": {"sites": {"Sr": {"Vzz_1e21_V_per_m2": -2.39, "asymmetry": 0.84, "isotope": "87Sr", "quadrupole_coupling_size_MHz": 17.6, "highest_NQR_line_MHz": 2.76}, "La": {"Vzz_1e21_V_per_m2": -7.24, "asymmetry": 0.38, "isotope": "139La", "quadrupole_coupling_size_MHz": 36.1, "highest_NQR_line_MHz": 7.61}, "Fe1": {"Vzz_1e21_V_per_m2": -0.96, "asymmetry": 0.69}, "Fe2": {"Vzz_1e21_V_per_m2": 1.26, "asymmetry": 0.67}, "O1": {"Vzz_1e21_V_per_m2": 8.85, "asymmetry": 0.12, "isotope": "17O", "quadrupole_coupling_size_MHz": 5.48, "highest_NQR_line_MHz": 1.64}, "O2": {"Vzz_1e21_V_per_m2": 9.37, "asymmetry": 0.27, "isotope": "17O", "quadrupole_coupling_size_MHz": 5.8, "highest_NQR_line_MHz": 1.72}, "O3": {"Vzz_1e21_V_per_m2": 7.98, "asymmetry": 0.06, "isotope": "17O", "quadrupole_coupling_size_MHz": 4.94, "highest_NQR_line_MHz": 1.48}, "O4": {"Vzz_1e21_V_per_m2": 7.9, "asymmetry": 0.03, "isotope": "17O", "quadrupole_coupling_size_MHz": 4.89, "highest_NQR_line_MHz": 1.47}}}, "ground_state": {"method": "r²SCAN+U", "program": "dft", "energy_above_hull_meV_per_atom": 7, "magnetic_order": "antiferromagnetic", "kind_of_order_is_decided_in_this_method": false}, "notes_on_the_results": {"notes": ["At Sr, Fe1, Fe2, O1, O2, O3 and O4, a coarser mesh of k-points may change the gradient by up to a quarter, or by 0.04 × 10²¹ V/m² where it is small.", "The gradients are those of the magnetic state, whose order, uneven filling of the orbitals or slight distortion can give a site a gradient or an asymmetry that the structure's symmetry forbids. Where it makes a site's atoms differ, the largest is given. Vzz runs from −7.24 to −6.94 at La, from −2.39 to +2.27 at Sr, from +6.28 to +8.85 at O1 and from +6.50 to +9.37 at O2. An NQR line leaves out the hyperfine field of that order, which would split it.", "Where the asymmetry is near 1, Vzz's sign and axis say little.", "The remaining notes are on the crystal's structure and ground state.", "The magnetic order is undecided, since the lowest states are too close to rank with confidence.", "In its magnetic order, a distortion shifts atoms by up to 0.01 Å, which is averaged out in the structure that is given.", "The electrons with a U may settle in several states, and this is the lowest that a search found in this cell.", "The crystal comes out as a metal with its U, which suits insulators: a U favours moments, and an order of charges or orbitals that would open a gap can be missed."]}, "run_times": {"this_property": ["r²SCAN+U single point with electric field gradients, 2 runs (40 atoms, spin-polarised): 3.9 min (120 k-points) and 11 min (240 k-points) on 16 vCPUs (AMD EPYC)."]}}